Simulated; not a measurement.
{"material": "ZrO2 with In on 6.25% of the cation sites and Nb on 6.25% of the cation sites, stress-free", "wanted": "its permittivity, stiffness and piezoelectric constants", "series": ["Fluorite oxides with 2 In on cation sites and 2 Nb on cation sites, in a cell of 32 formula units, stress-free: the host changes", "ZrO2 with 2 X on cation sites and 2 Nb on cation sites, in a cell of 32 formula units, stress-free: the element X changes", "ZrO2 with n In on cation sites and n Nb on cation sites, in a cell of 32 formula units, stress-free: the number n changes"], "method": "Plane-wave PAW DFT in our DFT code, at 0 K, in a neutral periodic cell of 32 formula units, Zr28In2Nb2O64, with a smooth cutoff centred at 570 eV (510 in HSE06). Structures were searched with the learned potential PET-MAD, and relaxed on the forces of r²SCAN+rVV10. The cations are in one fixed quasi-random arrangement. The search for the tetragonal phase leans against forms in which Hf and Zr lose their eighth bond, so such a form can lie lower. The cell's edges are relaxed and its angles held, but for the monoclinic one. Values in r²SCAN, PBEsol, LDA and HSE06 are each relaxed again in that functional, on its own lattice. Gaps are between the last filled and the first empty level on four k-points that include Γ, after a search for lower electronic states. Optical permittivities and Born charges are by perturbation theory, on k-points that our DFT code refines. The ions' harmonic response, the stiffness and the Berry phases are by finite differences on the k-point (¼, ¼, ¼), and in HSE06 on those four points.", "definitions": "Permittivities are relative and at fixed strain, stiffnesses are at fixed field, and piezoelectric constants are the proper ones. All are those of one domain, with no part from moving walls, hopping defects or a change of phase. Axes 1, 2 and 3 are x, y and z, which lie along or near each cell's a, b and c. In the polar phase a is the long axis, and c points along the polarisation as counted from the fluorite structure. The tetragonal phase has a cell like the fluorite's, and its fourfold axis is that of its largest shift, which is usually a. d33f is along c, with the plane across it clamped. A mean is a third of the trace. The effective polar frequency is that at which one vibration with all the Born charges' strength would give the ions' part of the permittivity. The shifts are means along axis 3, for a field or a strain along it, and linearity is tested only there. Coordinations are Hoppe's effective ones.", "known_errors": ["Mean errors of r²SCAN+rVV10 against measurements at room temperature, with marks that were set beforehand: monoclinic and polar fluorites' static permittivity, 17% on 4 values (mark 25%); bulk yttria-stabilised zirconia's static permittivity, 21% on 4 values (mark 20%) and 44% on 1 change with doping, which misses; doped tetragonal and cubic films' static permittivity, 41% on 6 values (mark 25%), which misses; yttria-stabilised zirconia's optical permittivity, 9% on 1 value (mark 10%).", "For HfO2 and its alloys alone, the sizes were off by these amounts: static permittivity −31 to +145% (8 values).", "For ZrO2 and its alloys alone, the sizes were off by these amounts: static permittivity −11 to +27% (6 values); optical permittivity +9% (1 value).", "Laboratories differ by up to about half on these permittivities. Stiffnesses, piezoelectric constants, strained films and uncompensated vacancies weren't checked against measurements.", "Against denser k-meshes, in one or two doped cells, the semilocal permittivities, stiffnesses and e33 moved by 0.2% at most, and the shears' e by under 2%, but the one k-point splits tetragonal HfO2's two equal principal values by up to 6%.", "In 16 polar cells VASP, along our DFT code's patterns of shifts, differed on average by 2.9% in the ions' part of ε33, 3.7% in e33 and 0.6% in C33.", "In 3 doped hafnias, the standard deviation between two or three quasi-random arrangements was 0 to 2% in the monoclinic phase's mean static permittivity, 1 to 5% in the polar one's, 18 to 39% in the tetragonal one's and 7 to 43% in e33.", "In 5 doped zirconias, the standard deviation between two or three quasi-random arrangements was 0 to 1% in the monoclinic phase's mean static permittivity, 1 to 10% in the polar one's, 2 to 7% in the tetragonal one's and 3 to 32% in e33."], "phases": {"polar orthorhombic (Pca2₁)": {"mean_static_permittivity": {"r²SCAN+rVV10": 25.6, "r²SCAN": 26.5, "PBEsol": 27.0, "LDA": 25.0, "HSE06": 25.6}, "static_permittivity_11_22_33": {"r²SCAN+rVV10": [21.8, 27.5, 27.5], "r²SCAN": [22.1, 28.8, 28.6], "PBEsol": [23.1, 29.6, 28.3], "LDA": [21.7, 27.3, 26.1], "HSE06": [21.2, 27.9, 27.7]}, "mean_optical_permittivity": {"r²SCAN+rVV10": 5.12, "r²SCAN": 5.1, "PBEsol": 5.6, "LDA": 5.58, "HSE06": 4.73}, "e33_C_per_m2": {"r²SCAN+rVV10": -1.72, "r²SCAN": -1.59, "PBEsol": -1.61, "LDA": -1.79, "HSE06": -1.54}, "e31_C_per_m2": {"r²SCAN+rVV10": -2.09, "r²SCAN": -2.47, "PBEsol": -1.99, "LDA": -1.53, "HSE06": -2.63}, "e32_C_per_m2": {"r²SCAN+rVV10": -1.95, "r²SCAN": -1.98, "PBEsol": -1.83, "LDA": -1.72, "HSE06": -1.91}, "e15_C_per_m2": {"r²SCAN+rVV10": -0.29, "r²SCAN": -0.36, "PBEsol": -0.29, "LDA": -0.21, "HSE06": -0.39}, "e24_C_per_m2": {"r²SCAN+rVV10": 0.75, "r²SCAN": 0.75, "PBEsol": 0.8, "LDA": 0.79, "HSE06": 0.66}, "d33_pm_per_V": {"r²SCAN+rVV10": -2.6, "r²SCAN": -1.9, "PBEsol": -2.4, "LDA": -3.4, "HSE06": -1.7}, "d31_pm_per_V": {"r²SCAN+rVV10": -4.1, "r²SCAN": -6.2, "PBEsol": -4.1, "LDA": -1.9, "HSE06": -7.2}, "d32_pm_per_V": {"r²SCAN+rVV10": -2.8, "r²SCAN": -2.6, "PBEsol": -2.7, "LDA": -2.5, "HSE06": -2.2}, "d15_pm_per_V": {"r²SCAN+rVV10": -3.5, "r²SCAN": -4.6, "PBEsol": -3.7, "LDA": -2.4, "HSE06": -5.2}, "d24_pm_per_V": {"r²SCAN+rVV10": 8.8, "r²SCAN": 9.0, "PBEsol": 10.0, "LDA": 9.3, "HSE06": 7.7}, "d33f_pm_per_V": {"r²SCAN+rVV10": -4.69, "r²SCAN": -4.29, "PBEsol": -4.54, "LDA": -4.92, "HSE06": -4.01}, "C11_C22_C33_GPa": {"r²SCAN+rVV10": [350, 378, 366], "r²SCAN": [320, 376, 370], "PBEsol": [339, 365, 354], "LDA": [382, 384, 365], "HSE06": [309, 390, 384]}, "C23_C13_C12_GPa": {"r²SCAN+rVV10": [125, 101, 137], "r²SCAN": [124, 90, 123], "PBEsol": [124, 102, 136], "LDA": [132, 121, 159], "HSE06": [127, 85, 119]}, "C44_C55_C66_GPa": {"r²SCAN+rVV10": [85, 84, 121], "r²SCAN": [83, 77, 115], "PBEsol": [79, 79, 114], "LDA": [84, 88, 125], "HSE06": [86, 75, 114]}, "Hill_bulk_and_shear_moduli_GPa": {"r²SCAN+rVV10": [202, 105], "r²SCAN": [192, 101], "PBEsol": [198, 99], "LDA": [217, 106], "HSE06": [192, 103]}, "gap_eV": {"r²SCAN+rVV10": 3.6, "r²SCAN": 3.6, "PBEsol": 3.17, "LDA": 3.19, "HSE06": 4.79}, "lattice_constants_A": {"r²SCAN+rVV10": [5.27, 5.052, 5.08], "r²SCAN": [5.288, 5.063, 5.096], "PBEsol": [5.258, 5.043, 5.071], "LDA": [5.213, 5.008, 5.03], "HSE06": [5.274, 5.048, 5.082]}, "what_explains_them_in_r²SCAN+rVV10": {"volume_per_cation_site_A3": 33.81, "density_g_per_cm3": 6.129, "by_element": {"In": {"coordination": 6.5, "bond_A": 2.195, "bader_charge_e": 2.03, "mean_born_charge_e": 3.71, "shift_against_O_pm_per_MV_per_cm": 0.9, "shift_against_O_pm_per_percent_of_strain": -1.54}, "Zr": {"coordination": 6.7, "bond_A": 2.145, "bader_charge_e": 2.69, "mean_born_charge_e": 5.39, "shift_against_O_pm_per_MV_per_cm": 0.92, "shift_against_O_pm_per_percent_of_strain": -1.23}, "Nb": {"coordination": 6.4, "bond_A": 2.043, "bader_charge_e": 2.88, "mean_born_charge_e": 6.25, "shift_against_O_pm_per_MV_per_cm": 0.84, "shift_against_O_pm_per_percent_of_strain": -0.96}, "O": {"coordination": 3.4, "bond_A": 2.137, "bader_charge_e": -1.33, "mean_born_charge_e": -2.67}}, "largest_shear_stress_that_the_held_shape_leaves_GPa": 0.3, "anions'_mean_polar_shift_A": 0.286, "effective_polar_frequency_per_cm": 303, "ions'_part_of_the_permittivity_33": {"linear": 22.4, "between fields of ±1 MV/cm": 22.4}, "with_the_ions_clamped": {"e33_C_per_m2": 0.65, "C33_GPa": 420}, "ions'_part_of_e33_C_per_m2": {"linear": -2.37, "between strains of ±0.5%": -2.37}}}, "tetragonal (P4₂/nmc)": {"mean_static_permittivity": {"r²SCAN+rVV10": 60.2, "r²SCAN": 70.3, "PBEsol": 67.8, "LDA": 51.9, "HSE06": 62.1}, "static_permittivity's_principal_values": {"r²SCAN+rVV10": [18.0, 80.0, 82.7], "r²SCAN": [18.0, 92.7, 100.2], "PBEsol": [19.2, 91.8, 92.2], "LDA": [19.5, 66.4, 69.7], "HSE06": [18.5, 78.4, 89.4]}, "mean_optical_permittivity": {"r²SCAN+rVV10": 5.13, "r²SCAN": 5.09, "PBEsol": 5.62, "LDA": 5.63, "HSE06": 4.74}, "Hill_bulk_and_shear_moduli_GPa": {"r²SCAN+rVV10": [188, 61]}, "gap_eV": {"r²SCAN+rVV10": 3.75, "r²SCAN": 3.77, "PBEsol": 3.31, "LDA": 3.28, "HSE06": 4.97}, "lattice_constants_A": {"r²SCAN+rVV10": [5.224, 5.083, 5.078], "r²SCAN": [5.251, 5.094, 5.09], "PBEsol": [5.206, 5.072, 5.068], "LDA": [5.137, 5.033, 5.03], "HSE06": [5.234, 5.081, 5.073]}, "share_of_Hf_and_Zr_with_eight_bonds_of_those_that_vacancies_allow": {"r²SCAN+rVV10": 1.0, "r²SCAN": 1.0, "PBEsol": 1.0, "LDA": 1.0, "HSE06": 0.96}, "what_explains_them_in_r²SCAN+rVV10": {"volume_per_cation_site_A3": 33.71, "density_g_per_cm3": 6.148, "by_element": {"In": {"coordination": 6.0, "bond_A": 2.183, "bader_charge_e": 2.03, "mean_born_charge_e": 3.67, "shift_against_O_pm_per_MV_per_cm": 3.7}, "Zr": {"coordination": 6.5, "bond_A": 2.148, "bader_charge_e": 2.7, "mean_born_charge_e": 5.45, "shift_against_O_pm_per_MV_per_cm": 2.98}, "Nb": {"coordination": 4.5, "bond_A": 1.944, "bader_charge_e": 2.85, "mean_born_charge_e": 6.21, "shift_against_O_pm_per_MV_per_cm": 4.66}, "O": {"coordination": 3.2, "bond_A": 2.134, "bader_charge_e": -1.33, "mean_born_charge_e": -2.69}}, "anions'_mean_tetragonal_shift_along_a_b_c_A": [0.28, 0.04, 0.0], "effective_polar_frequency_per_cm": 185, "ions'_part_of_the_permittivity_33": {"linear": 75.9, "between fields of ±1 MV/cm": 76.0}}}, "monoclinic (P2₁/c)": {"mean_static_permittivity": {"r²SCAN+rVV10": 20.6, "r²SCAN": 21.0, "PBEsol": 21.5, "LDA": 20.2, "HSE06": 20.2}, "static_permittivity's_principal_values": {"r²SCAN+rVV10": [16.5, 21.9, 23.4], "r²SCAN": [16.9, 22.2, 23.8], "PBEsol": [17.3, 22.7, 24.5], "LDA": [16.3, 21.3, 23.1], "HSE06": [16.6, 21.2, 22.9]}, "mean_optical_permittivity": {"r²SCAN+rVV10": 4.96, "r²SCAN": 4.92, "PBEsol": 5.39, "LDA": 5.39, "HSE06": 4.57}, "Hill_bulk_and_shear_moduli_GPa": {"r²SCAN+rVV10": [164, 89]}, "gap_eV": {"r²SCAN+rVV10": 3.55, "r²SCAN": 3.52, "PBEsol": 3.08, "LDA": 3.12, "HSE06": 4.68}, "lattice_constants_A": {"r²SCAN+rVV10": [5.282, 5.118, 5.225], "r²SCAN": [5.328, 5.145, 5.216], "PBEsol": [5.292, 5.12, 5.205], "LDA": [5.233, 5.076, 5.176], "HSE06": [5.324, 5.142, 5.187]}, "what_explains_them_in_r²SCAN+rVV10": {"angles_deg": [90.0, 90.0, 99.0], "volume_per_cation_site_A3": 34.89, "density_g_per_cm3": 5.94, "by_element": {"In": {"coordination": 6.5, "bond_A": 2.192, "bader_charge_e": 2.03, "mean_born_charge_e": 3.72, "shift_against_O_pm_per_MV_per_cm": 0.58}, "Zr": {"coordination": 6.7, "bond_A": 2.141, "bader_charge_e": 2.68, "mean_born_charge_e": 5.32, "shift_against_O_pm_per_MV_per_cm": 0.59}, "Nb": {"coordination": 6.5, "bond_A": 2.045, "bader_charge_e": 2.88, "mean_born_charge_e": 6.31, "shift_against_O_pm_per_MV_per_cm": 0.72}, "O": {"coordination": 3.4, "bond_A": 2.136, "bader_charge_e": -1.33, "mean_born_charge_e": -2.64}}, "largest_shear_stress_that_the_held_shape_leaves_GPa": 0.2, "effective_polar_frequency_per_cm": 342, "ions'_part_of_the_permittivity_33": {"linear": 16.8, "between fields of ±1 MV/cm": 16.8}}}}, "changes": {"from": "ZrO2, stress-free", "the polar phase's mean static permittivity": {"r²SCAN+rVV10": 0.6, "r²SCAN": 0.7, "PBEsol": 0.6, "LDA": 0.5, "HSE06": 0.8, "methods_agree_on_the_sign": "yes"}, "the polar phase's e33, in C/m²": {"r²SCAN+rVV10": -0.06, "r²SCAN": -0.11, "PBEsol": -0.05, "LDA": -0.01, "HSE06": -0.13, "methods_agree_on_the_sign": "too close to tell"}, "the polar phase's d33 with its plane clamped, in pm/V": {"r²SCAN+rVV10": -0.26, "r²SCAN": -0.39, "PBEsol": -0.25, "LDA": -0.16, "HSE06": -0.45, "methods_agree_on_the_sign": "yes"}, "the tetragonal phase's mean static permittivity": {"r²SCAN+rVV10": 11.5, "r²SCAN": 13.5, "PBEsol": 16.3, "LDA": 11.7, "HSE06": 9.8, "methods_agree_on_the_sign": "yes"}, "the monoclinic phase's mean static permittivity": {"r²SCAN+rVV10": 0.8, "r²SCAN": 0.9, "PBEsol": 0.9, "LDA": 0.7, "HSE06": 1.0, "methods_agree_on_the_sign": "yes"}}, "r²SCAN+rVV10_structure_of_the_polar_phase": {"cell_A": [[10.54, 0.0, 0.0], [0.0, 10.103, 0.0], [0.0, 0.0, 10.161]], "fractional_positions": {"In": "0.9840 0.9935 0.9960; 0.4817 0.4969 0.4962", "Zr": "0.9834 0.9910 0.5014; 0.0153 0.7587 0.7505; 0.0140 0.7603 0.2502; 0.9856 0.4912 0.9994; 0.9861 0.4918 0.5004; 0.0165 0.2572 0.7476; 0.0170 0.2571 0.2486; 0.7648 0.9903 0.7517; 0.7670 0.9915 0.2497; 0.7366 0.7598 0.0034; 0.7337 0.7577 0.5013; 0.7659 0.4926 0.2498; 0.7329 0.2567 0.0033; 0.7365 0.2585 0.4997; 0.4856 0.9912 0.9982; 0.4861 0.9923 0.5030; 0.5127 0.7556 0.7465; 0.5157 0.7604 0.2497; 0.4847 0.4914 0.0024; 0.5149 0.2602 0.7502; 0.2645 0.9903 0.7514; 0.2624 0.9909 0.2462; 0.2344 0.7572 0.9993; 0.2340 0.7592 0.4989; 0.2668 0.4901 0.7504; 0.2656 0.4918 0.2503; 0.2332 0.2555 0.0000; 0.2364 0.2588 0.5005", "Nb": "0.7663 0.4898 0.7513; 0.5153 0.2601 0.2541", "O": "0.8640 0.8494 0.8712; 0.8824 0.8550 0.6241; 0.8659 0.8568 0.3754; 0.8792 0.8524 0.1270; 0.9313 0.5831 0.8125; 0.8131 0.5865 0.5780; 0.9319 0.5915 0.3222; 0.8155 0.5878 0.0686; 0.8583 0.3595 0.8705; 0.8859 0.3572 0.6250; 0.8647 0.3580 0.3744; 0.8850 0.3564 0.1230; 0.9303 0.0919 0.8104; 0.8137 0.0895 0.5683; 0.9307 0.0930 0.3228; 0.8129 0.0923 0.0731; 0.6159 0.8845 0.8736; 0.6332 0.8966 0.6244; 0.6165 0.8975 0.3744; 0.6333 0.8961 0.1236; 0.6882 0.6459 0.8147; 0.5676 0.6662 0.5690; 0.6835 0.6599 0.3203; 0.5683 0.6597 0.0683; 0.6181 0.3971 0.8747; 0.6470 0.3922 0.6328; 0.6116 0.3887 0.3739; 0.6319 0.3915 0.1286; 0.6783 0.1546 0.8284; 0.5667 0.1627 0.5695; 0.6792 0.1656 0.3136; 0.5611 0.1631 0.0784; 0.3658 0.8551 0.8740; 0.3841 0.8576 0.6250; 0.3662 0.8629 0.3738; 0.3865 0.8552 0.1228; 0.4344 0.5901 0.8221; 0.3124 0.5950 0.5748; 0.4305 0.5937 0.3099; 0.3149 0.5850 0.0665; 0.3676 0.3554 0.8771; 0.3834 0.3543 0.6260; 0.3689 0.3500 0.3692; 0.3894 0.3499 0.1288; 0.4343 0.0895 0.8180; 0.3169 0.0890 0.5667; 0.4388 0.1011 0.3140; 0.3161 0.0859 0.0652; 0.1183 0.8922 0.8742; 0.1331 0.8936 0.6249; 0.1140 0.8957 0.3746; 0.1387 0.8869 0.1280; 0.1803 0.6570 0.8203; 0.0631 0.6621 0.5677; 0.1824 0.6595 0.3203; 0.0640 0.6586 0.0685; 0.1142 0.3915 0.8746; 0.1348 0.3950 0.6240; 0.1170 0.3938 0.3746; 0.1358 0.3948 0.1240; 0.1844 0.1603 0.8179; 0.0671 0.1608 0.5677; 0.1854 0.1591 0.3192; 0.0698 0.1620 0.0731"}}, "run_times": ["one phase's search with PET-MAD, and its r²SCAN+rVV10 relaxations in our DFT code, 6 runs (96 atoms): 158 to 579 s each on 8 vCPUs (AMD EPYC, Intel Xeon).", "r²SCAN+rVV10 relaxations and responses to fields and strains, for 3 phases, in our DFT code (96 atoms): 252 s on one H200.", "the phases relaxed again in r²SCAN, in our DFT code, with steps from PET-MAD (96 atoms): 168 s on 8 vCPUs (AMD EPYC).", "r²SCAN relaxations and responses to fields and strains, for 3 phases, in our DFT code (96 atoms): 93 s on one H200.", "the phases relaxed again in PBEsol, in our DFT code, with steps from PET-MAD (96 atoms): 133 s on 8 vCPUs (AMD EPYC).", "PBEsol relaxations and responses to fields and strains, for 3 phases, in our DFT code (96 atoms): 97 s on one H200.", "the phases relaxed again in LDA, in our DFT code, with steps from PET-MAD (96 atoms): 159 s on 8 vCPUs (AMD EPYC).", "LDA relaxations and responses to fields and strains, for 3 phases, in our DFT code (96 atoms): 85 s on one H200.", "HSE06 relaxations and responses to fields and strains, for 3 phases, in our DFT code (96 atoms): 381 s on one H200."]}